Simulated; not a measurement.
{"formula": "Ta6W5Ir", "space_group": "Immm", "property": "Bader charges", "method": {"name": "r²SCAN, with Bader's analysis of the density", "program": "our DFT code", "known_error": "In our tests on over 100 crystals, our DFT code's and VASP's mean charges of an element differed by 0.01 e in the median, and by about 0.3 e at most, in perchlorates, where our DFT code's match a calculation with all the electrons."}, "notes": ["Sites are numbered by element in the order of the structure's list, and are given only where an element's atoms differ by 0.05 e or more.", "A Bader charge is not an oxidation state: in a salt it's usually smaller, and in an alloy it also counts how the atoms share the space.", "Our own script averages the atoms' charges, and gives any maximum of the density on a bond between two like atoms of a non-metal or metalloid to those atoms.", "Electrons between the atoms, as in an electride, count as an atom's unless the density has a maximum there.", "The values leave out spin–orbit coupling."], "structure": {"cell": {"a": 4.555, "b": 6.431, "c": 13.642}, "sites": [["Ta", "4g", 0, 0.2482, 0], ["Ta", "8l", 0, 0.251, 0.3329], ["W", "2b", 0, 0.5, 0.5], ["W", "4i", 0, 0, 0.1664], ["W", "4j", 0.5, 0, 0.3343], ["Ir", "2c", 0.5, 0.5, 0]], "relaxed_in": "r²SCAN", "starting_structure": "a calculated one from the Alexandria database"}, "values": {"mean_charges_e": {"Ta": 0.86, "W": -0.67, "Ir": -1.83}, "charges_of_unlike_sites_e": {"Ta1": 0.91, "Ta2": 0.83}, "mean_basin_volumes_Å3": {"Ta": 14.2, "W": 18.6, "Ir": 21.5}}, "ground_state": {"method": "r²SCAN", "program": "our DFT code", "energy_above_hull_meV_per_atom": 18, "magnetic_order": "none"}, "run_times": {"this_property": ["Our DFT code, r²SCAN single point with Bader charges (12 atoms, 480 k-points): 26 s on 16 vCPUs (AMD EPYC)."]}}